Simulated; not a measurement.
{"formula": "Rb2Pt(CN)4", "space_group": "Imma", "property": "self-trapping of a carrier as a small polaron", "of": {"carrier": "electron"}, "method": {"name": "r²SCAN supercell at one k-point, searched from several distortions in PBEsol, with the carrier's self-interaction avoided by taking its energy from an orbital of the distorted, neutral cell and its forces from a run with a twentieth of it", "program": "VASP 6.6.1, with our DFT code for the permittivities", "known_error": "In 34 cases in oxides and halides, of which only three were free holes, it agreed with measurement on whether a carrier traps itself."}, "notes": ["A starting distortion around a single atom was calculated for Pt and C, and for no other element.", "Only a few of the crystal's bonds and sites were distorted, so a trap elsewhere isn't ruled out.", "The values leave out spin–orbit coupling.", "The remaining notes are on the crystal's structure and ground state.", "The gap in r²SCAN is typically 20 to 30% too narrow, by our tests.", "With spin–orbit coupling a gap in r²SCAN is usually too narrow, so it needn't be nearer the real one than the gap without."], "structure": {"cell": {"a": 7.435, "b": 11.167, "c": 11.184}, "sites": [["Rb", "4a", 0, 0, 0], ["Rb", "4e", 0, 0.25, 0.7221], ["Pt", "4c", 0.25, 0.25, 0.25], ["C", "8g", 0.25, 0.0727, 0.25], ["C", "8i", 0.2373, 0.25, 0.0733], ["N", "8g", 0.25, 0.5315, 0.25], ["N", "8i", 0.2206, 0.25, 0.9699]], "relaxed_in": "r²SCAN", "starting_structure": "a measured one from the Crystallography Open Database"}, "values": {"trapping_energy_eV": 0.0}, "ground_state": {"method": "r²SCAN", "program": "our DFT code", "energy_above_hull_meV_per_atom": 0, "magnetic_order": "none"}, "notes_on_the_results": {"notes": ["The supercell has 66 atoms, and its images lie 11.2 Å apart. In that cell, at one mean-value k-point, away from Γ, VASP relaxed four starting distortions with PBEsol, in which none bound the electron, and then the likeliest of them with r²SCAN. In r²SCAN, at that k-point, the undistorted cell's lowest empty orbital is 43% on N, 38% on Pt, 12% on C and 7% on Rb, counting only what lies within spheres about the atoms, which would miss much of it if it is s-like.", "No self-trapped electron was found. From the likeliest starting structure it spread too far to count as localised in both functionals, even when the forces that it exerts on the atoms were artificially increased. So the trapping energy is given as 0. A large polaron, wider than the cell, isn't ruled out."]}, "run_times": {"this_property": ["Our DFT code, r²SCAN DFPT Γ-point phonons, permittivity and Born charges with their ground state (22 atoms, 32 k-points, further k-points of its own for the field's response): 7 s on one H100 GPU.", "pydefect, finite-size charge corrections, 2 runs: 3 s each on 4 vCPUs (AMD EPYC)."]}}